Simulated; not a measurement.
{"case": "H as an interstitial at the interface of In₀.₂₅Ga₀.₇₅N on GaN(0001)", "method": "The results below are calculated by density functional theory, and not measured. Each follows the name of its functional. The learned potential PET-MAD relaxed 144 starting structures. From its lowest, the roomiest holes, forms found in other regions and displacements of the best, r²SCAN in our DFT code (PAW, 500 eV, Gaussian smearing of 0.1 eV) relaxed 32 to 0.02 eV/Å on a shifted 4×4 k-mesh, and gave the listed sites' values on 10×10. The cell keeps the clean superlattice's size. HSE06, also in our DFT code, ran on the whole cell at r²SCAN's structures. Its value is its difference from r²SCAN on 4×4, added to r²SCAN's. Taking that on 3×3 instead moves the energies and shifts that are given by up to 0.01 eV. Band edges are the bulk crystal's in the same functional, placed in the cell by the potential at its atoms. For the lower density, only each region's lowest site, and any undistorted rival of a distorted one, were relaxed again by r²SCAN in a wider cell, with spin where they had it and values on 5×5. The meshes leave a change of under about 0.03 eV between the densities unresolved. A site has spin only where a moment is given. Nothing has spin–orbit coupling.", "check_against_measurements": "Eight partition energies, of B, P and As between Si or Ge and SiGe and of Be and Zn at junctions on GaAs and InP, were compared with values worked out from measured concentrations, after scaling to the measured alloy where that differed. r²SCAN had the preferred side right in all eight and missed them by 0.05 eV (root mean square), and HSE06 by 0.07 eV, against 0.12 eV for guessing no preference. Arsenic was tested only against Ge, and the values on Si are means over two ordered alloys, of which that with 25% Ge gave P no preference. No measurement tested the segregation energies to the interface itself, the shifts, the offsets, any interstitial, any other dopant or host, or any other sort of junction.", "numerical_checks": "In 13 cases at such junctions, r²SCAN single points in VASP came within 0.02 eV of our DFT code's for one segregation energy each and any shift, and a finer k-mesh moved those by up to 0.02 eV. A longer search found no lower site for that energy. In eight more, with Li, Na, Cu, Br, Tl, Pb, Sc and Cd, r²SCAN in VASP came within 0.03 eV.", "limits": "This is one ordered interface at 0 K, with one dopant atom in each cell. It has no steps, dislocations, vacancies, clusters or second phases, which can dominate a real sample, and nothing tests whether so much of the dopant would dissolve.", "interface": "Calculated figures here are r²SCAN's, unless another method is named. The cell is a coherent (0001) superlattice of 23 Å of GaN and 24 Å of In₀.₂₅Ga₀.₇₅N, in the wurtzite structure, at r²SCAN's lattice constant of GaN (a = 3.183 Å). The In₀.₂₅Ga₀.₇₅N is compressed by 2.8% in the plane. The In₀.₂₅Ga₀.₇₅N is an ordered stand-in for the random alloy, in which every N has one In and three Ga neighbours. The two interfaces have opposite polarisation charges, and the doped one, in the cell's middle, has the In₀.₂₅Ga₀.₇₅N on the Ga-polar face. In the clean cell no carriers screen those charges, so an electron's energy changes by +0.24 eV/nm upwards through the GaN and by −0.24 through the In₀.₂₅Ga₀.₇₅N. These fields depend on the layers' thicknesses, and a dopant's carriers can screen them. The atoms and the period were relaxed in r²SCAN from the ideal lattice's sites. No intermixed or stepped interface was tried, and there are no dislocations.", "definitions": "The segregation energy is that of the cell with H on the lowest site found at the interface, less that with it on the lowest found in one side's interior, both as an interstitial. It is negative where the dopant prefers the interface, which reaches from about 2.6 Å under the boundary to 2.7 Å over it. The boundary is the height at which GaN, below, meets In₀.₂₅Ga₀.₇₅N. The energies in sites count from that lowest site at the interface. Every cell is neutral and has one dopant, so in an interior too the dopants form a sheet. Its carriers can pass to the other side, 1 to 2 nm away, so that reference isn't a bulk crystal's at a set Fermi level. The shift is the rise that the dopant gives to the bands of In₀.₂₅Ga₀.₇₅N against those of GaN, from the electrostatic potential at each side's deep atoms, followed along its slope to the boundary. Only one of the cell's two interfaces is doped. An offset is the edge of In₀.₂₅Ga₀.₇₅N less that of GaN. It wasn't tried in place of N, Ga or In, where it may lie lower.", "warnings": ["Some of these results are doubtful; see the notes after them."], "dopant_density_in_1e14_per_cm2": 2.85, "segregation_energy_eV": {"from the interior of GaN": {"r2SCAN": -0.57, "HSE06": -0.58}, "from the interior of In₀.₂₅Ga₀.₇₅N": {"r2SCAN": -0.04, "HSE06": -0.04}}, "band_offset_shift_eV": {"r2SCAN": null, "HSE06": null}, "lowest_site_at_the_interface": {"relaxed_in": "r2SCAN", "place": "the interface", "sort": "as an interstitial", "height_over_the_boundary_A": 3.2, "neighbours": "1 N at 1.03 Å"}, "partition_energy_eV": {"inside In₀.₂₅Ga₀.₇₅N less inside GaN": {"r2SCAN": -0.53, "HSE06": -0.54}}, "band_offsets_eV": {"r2SCAN": {"clean": {"valence": 0.21, "conduction": -0.57}}, "HSE06": {"clean": {"valence": 0.21, "conduction": -0.6}}}, "at_a_lower_density_in_r2SCAN": {"dopant_density_in_1e14_per_cm2": 0.95, "segregation_energy_eV": {"from the interior of GaN": -0.6, "from the interior of In₀.₂₅Ga₀.₇₅N": -0.08}, "band_offset_shift_eV": null, "neighbours_at_the_interface": "1 N at 1.03 Å"}, "sites": [{"relaxed_in": "r2SCAN", "place": "the interior of GaN", "sort": "as an interstitial", "height_over_the_boundary_A": -10.5, "neighbours": "3 Ga at 2.01 Å", "moment_muB": {"r2SCAN": 1.0}, "counts_as_the_interface": false, "energy_eV": {"r2SCAN": 0.69}}, {"relaxed_in": "r2SCAN", "place": "the interior of GaN", "sort": "as an interstitial", "height_over_the_boundary_A": -10.1, "neighbours": "1 N at 1.01 Å", "counts_as_the_interface": false, "energy_eV": {"r2SCAN": 0.57, "HSE06": 0.58}}, {"relaxed_in": "r2SCAN", "place": "the interface", "sort": "as an interstitial", "height_over_the_boundary_A": -2.3, "neighbours": "1 N at 1.01 Å", "counts_as_the_interface": true, "energy_eV": {"r2SCAN": 0.42}, "band_offset_shift_eV": {"r2SCAN": null}}, {"relaxed_in": "r2SCAN", "place": "the interface", "sort": "as an interstitial", "height_over_the_boundary_A": 0.3, "neighbours": "1 N at 1.02 Å", "counts_as_the_interface": true, "energy_eV": {"r2SCAN": 0.2}, "band_offset_shift_eV": {"r2SCAN": null}}, {"relaxed_in": "r2SCAN", "place": "the interface", "sort": "as an interstitial", "height_over_the_boundary_A": 0.6, "neighbours": "1 N at 1.03 Å", "counts_as_the_interface": true, "energy_eV": {"r2SCAN": 0.09, "HSE06": 0.1}, "band_offset_shift_eV": {"r2SCAN": null, "HSE06": null}}, {"relaxed_in": "r2SCAN", "place": "the interface", "sort": "as an interstitial", "height_over_the_boundary_A": 3.2, "neighbours": "1 N at 1.03 Å", "counts_as_the_interface": true, "energy_eV": {"r2SCAN": 0.0, "HSE06": 0.0}, "band_offset_shift_eV": {"r2SCAN": null, "HSE06": null}}, {"relaxed_in": "r2SCAN", "place": "the interior of In₀.₂₅Ga₀.₇₅N", "sort": "as an interstitial", "height_over_the_boundary_A": 11.2, "neighbours": "1 N at 1.02 Å and 1 In at 1.96 Å", "counts_as_the_interface": false, "energy_eV": {"r2SCAN": 0.2}}, {"relaxed_in": "r2SCAN", "place": "the interior of In₀.₂₅Ga₀.₇₅N", "sort": "as an interstitial", "height_over_the_boundary_A": 11.3, "neighbours": "1 N at 1.03 Å", "counts_as_the_interface": false, "energy_eV": {"r2SCAN": 0.04, "HSE06": 0.04}}], "change_in_an_electrons_potential_energy": {"about": "In r²SCAN, with the dopant on that lowest site: the median over the other atoms in slices of 4 Å, against the deep atoms of GaN.", "height_over_the_boundary_A": [-22, -18, -14, -10, -6, -2, 2, 6, 10, 14, 18, 22], "eV": [0.31, 0.22, 0.1, -0.05, -0.25, -0.51, -0.79, -0.52, -0.14, 0.18, 0.29, 0.34]}, "why_null": ["For r²SCAN's shift, HSE06's shift, the lower density's shift and a shift in sites: the doped cell has a partly filled band or bent bands, so that the shift depends on where it's read."], "structures": {"about": "Cartesian positions in Å, both relaxed in r²SCAN. The doped one has the lowest site at the interface, and began from PET-MAD's relaxed structure. Atoms count from 1.", "cell": [[6.3656, 0.0, 0.0], [-3.1828, 5.5127, 0.0], [0.0, 0.0, 47.6252]], "boundary_z": 23.07, "clean": ["N 0.000 1.827 0.677", "N -1.602 4.600 0.676", "N 3.183 1.838 0.812", "N 1.601 4.600 0.677", "Ga 1.579 0.912 1.369", "Ga 4.786 0.912 1.369", "Ga 0.000 3.675 1.312", "Ga 3.182 3.690 1.369", "N 1.584 0.915 3.312", "N 4.781 0.915 3.312", "N 0.000 3.676 3.276", "N 3.182 3.684 3.312", "Ga 0.000 1.843 3.950", "Ga -1.588 4.592 3.950", "Ga 3.183 1.838 3.939", "Ga 1.587 4.592 3.950", "N 0.000 1.841 5.897", "N -1.589 4.593 5.897", "N 3.182 1.838 5.890", "N 1.588 4.593 5.897", "Ga 1.592 0.920 6.538", "Ga 4.773 0.920 6.538", "Ga -0.001 3.676 6.546", "Ga 3.182 3.675 6.538", "N 1.591 0.919 8.487", "N 4.774 0.919 8.487", "N -0.001 3.676 8.492", "N 3.182 3.676 8.487", "Ga 0.000 1.838 9.133", "Ga -1.593 4.595 9.133", "Ga 3.182 1.838 9.132", "Ga 1.591 4.595 9.133", "N -0.001 1.838 11.081", "N -1.592 4.595 11.081", "N 3.182 1.838 11.080", "N 1.591 4.595 11.081", "Ga 1.591 0.919 11.726", "Ga 4.773 0.919 11.726", "Ga -0.001 3.676 11.726", "Ga 3.182 3.675 11.726", "N 1.591 0.919 13.674", "N 4.773 0.919 13.674", "N -0.001 3.676 13.675", "N 3.182 3.675 13.674", "Ga -0.001 1.837 14.319", "Ga -1.593 4.595 14.319", "Ga 3.182 1.838 14.320", "Ga 1.591 4.595 14.319", "N -0.002 1.837 16.267", "N -1.594 4.595 16.267", "N 3.181 1.838 16.268", "N 1.591 4.595 16.267", "Ga 1.590 0.919 16.914", "Ga 4.772 0.919 16.914", "Ga -0.002 3.676 16.907", "Ga 3.181 3.675 16.914", "N 1.590 0.919 18.863", "N 4.772 0.919 18.864", "N -0.002 3.675 18.853", "N 3.181 3.675 18.863", "Ga -0.002 1.843 19.503", "Ga -1.589 4.592 19.503", "Ga 3.181 1.838 19.513", "Ga 1.585 4.592 19.504", "N -0.002 1.847 21.450", "N -1.586 4.589 21.450", "N 3.181 1.838 21.468", "N 1.581 4.589 21.450", "Ga 1.579 0.913 22.090", "Ga 4.782 0.913 22.090", "Ga -0.002 3.675 22.125", "Ga 3.181 3.687 22.090", "N 1.507 0.871 24.020", "N 4.854 0.871 24.020", "N -0.002 3.675 24.101", "N 3.180 3.769 24.020", "Ga -0.002 1.816 24.722", "Ga -1.612 4.604 24.722", "In 3.181 1.837 24.815", "Ga 1.608 4.604 24.722", "N -0.002 1.739 26.676", "N -1.678 4.642 26.676", "N 3.181 1.837 26.949", "N 1.674 4.642 26.676", "Ga 1.552 0.896 27.436", "Ga 4.810 0.896 27.436", "In -0.002 3.674 27.480", "Ga 3.181 3.719 27.436", "N 1.494 0.863 29.384", "N 4.869 0.863 29.384", "N -0.001 3.674 29.625", "N 3.182 3.785 29.384", "Ga -0.001 1.798 30.142", "Ga -1.627 4.613 30.142", "In 3.182 1.837 30.155", "Ga 1.625 4.613 30.143", "N -0.001 1.730 32.087", "N -1.685 4.647 32.087", "N 3.182 1.837 32.310", "N 1.684 4.647 32.087", "Ga 1.559 0.900 32.838", "Ga 4.805 0.900 32.838", "In -0.001 3.675 32.864", "Ga 3.182 3.711 32.838", "N 1.499 0.866 34.784", "N 4.866 0.866 34.784", "N 0.000 3.675 35.015", "N 3.182 3.782 34.784", "Ga 0.000 1.800 35.537", "Ga -1.625 4.613 35.536", "In 3.183 1.838 35.562", "Ga 1.624 4.613 35.536", "N 0.000 1.731 37.482", "N -1.685 4.648 37.482", "N 3.183 1.838 37.712", "N 1.684 4.648 37.482", "Ga 1.559 0.901 38.235", "Ga 4.806 0.901 38.235", "In 0.000 3.676 38.259", "Ga 3.182 3.713 38.235", "N 1.500 0.867 40.180", "N 4.865 0.867 40.180", "N 0.000 3.676 40.410", "N 3.183 3.781 40.180", "Ga 0.000 1.800 40.930", "Ga -1.625 4.614 40.930", "In 3.183 1.839 40.966", "Ga 1.625 4.614 40.930", "N 0.000 1.730 42.874", "N -1.685 4.649 42.874", "N 3.183 1.838 43.121", "N 1.685 4.649 42.874", "Ga 1.553 0.898 43.634", "Ga 4.812 0.898 43.634", "In 0.000 3.676 43.645", "Ga 3.183 3.720 43.634", "N 1.487 0.859 45.581", "N 4.878 0.859 45.581", "N 0.000 3.676 45.788", "N 3.183 3.797 45.581", "Ga 0.000 1.813 46.339", "Ga -1.613 4.607 46.339", "In 3.183 1.838 46.310", "Ga 1.613 4.607 46.339"], "doped": ["N 0.000 1.818 0.694", "N -1.601 4.592 0.694", "N 3.183 1.830 0.829", "N 1.601 4.592 0.694", "Ga 1.579 0.904 1.377", "Ga 4.786 0.904 1.377", "Ga 0.000 3.668 1.320", "Ga 3.183 3.682 1.377", "N 1.584 0.910 3.323", "N 4.780 0.910 3.323", "N -0.001 3.670 3.287", "N 3.182 3.678 3.323", "Ga -0.001 1.838 3.950", "Ga -1.588 4.586 3.950", "Ga 3.182 1.833 3.938", "Ga 1.586 4.586 3.950", "N -0.001 1.838 5.900", "N -1.590 4.590 5.900", "N 3.181 1.835 5.893", "N 1.588 4.590 5.900", "Ga 1.591 0.918 6.529", "Ga 4.772 0.918 6.529", "Ga -0.001 3.673 6.537", "Ga 3.181 3.672 6.529", "N 1.590 0.921 8.482", "N 4.772 0.921 8.482", "N -0.002 3.677 8.487", "N 3.181 3.677 8.482", "Ga -0.002 1.839 9.114", "Ga -1.594 4.597 9.114", "Ga 3.181 1.840 9.113", "Ga 1.590 4.597 9.114", "N -0.002 1.844 11.067", "N -1.593 4.601 11.067", "N 3.181 1.844 11.067", "N 1.590 4.601 11.067", "Ga 1.590 0.926 11.697", "Ga 4.772 0.926 11.697", "Ga -0.002 3.682 11.697", "Ga 3.181 3.682 11.697", "N 1.590 0.931 13.651", "N 4.773 0.931 13.651", "N -0.002 3.687 13.651", "N 3.181 3.687 13.651", "Ga -0.002 1.850 14.280", "Ga -1.593 4.607 14.280", "Ga 3.181 1.850 14.280", "Ga 1.590 4.607 14.280", "N -0.001 1.854 16.235", "N -1.593 4.612 16.235", "N 3.182 1.855 16.236", "N 1.591 4.612 16.235", "Ga 1.590 0.937 16.865", "Ga 4.773 0.937 16.865", "Ga -0.001 3.693 16.859", "Ga 3.182 3.693 16.862", "N 1.590 0.943 18.823", "N 4.773 0.943 18.824", "N -0.001 3.698 18.814", "N 3.182 3.697 18.818", "Ga -0.001 1.866 19.448", "Ga -1.591 4.615 19.441", "Ga 3.182 1.863 19.452", "Ga 1.589 4.615 19.441", "N -0.001 1.875 21.410", "N -1.589 4.617 21.397", "N 3.182 1.869 21.416", "N 1.588 4.617 21.397", "Ga 1.589 0.938 22.018", "Ga 4.775 0.938 22.018", "Ga -0.001 3.716 22.035", "Ga 3.182 3.713 22.035", "N 1.518 0.902 23.964", "N 4.847 0.901 23.964", "N 0.000 3.738 24.036", "N 3.182 3.797 23.981", "Ga 0.000 1.891 24.522", "Ga -1.611 4.635 24.673", "In 3.183 1.866 24.782", "Ga 1.610 4.635 24.674", "N 0.002 1.562 26.563", "N -1.664 4.634 26.655", "N 3.184 1.856 26.923", "N 1.663 4.633 26.656", "Ga 1.653 0.869 27.513", "Ga 4.716 0.869 27.511", "In 0.000 3.620 27.476", "Ga 3.183 3.721 27.464", "N 1.511 0.844 29.411", "N 4.859 0.844 29.410", "N 0.002 3.637 29.614", "N 3.185 3.772 29.393", "Ga 0.002 1.772 30.180", "Ga -1.618 4.584 30.178", "In 3.185 1.837 30.229", "Ga 1.622 4.584 30.178", "N 0.002 1.707 32.103", "N -1.680 4.624 32.103", "N 3.185 1.819 32.349", "N 1.683 4.624 32.103", "Ga 1.560 0.876 32.880", "Ga 4.810 0.876 32.880", "In 0.002 3.651 32.910", "Ga 3.185 3.697 32.883", "N 1.501 0.847 34.807", "N 4.869 0.847 34.807", "N 0.002 3.657 35.041", "N 3.185 3.765 34.809", "Ga 0.002 1.781 35.576", "Ga -1.622 4.596 35.576", "In 3.185 1.820 35.602", "Ga 1.626 4.596 35.576", "N 0.002 1.714 37.507", "N -1.681 4.632 37.508", "N 3.185 1.822 37.738", "N 1.686 4.632 37.508", "Ga 1.561 0.885 38.269", "Ga 4.808 0.885 38.269", "In 0.002 3.659 38.297", "Ga 3.185 3.697 38.269", "N 1.502 0.853 40.205", "N 4.867 0.853 40.205", "N 0.002 3.661 40.438", "N 3.184 3.766 40.204", "Ga 0.002 1.785 40.960", "Ga -1.623 4.600 40.960", "In 3.184 1.824 40.997", "Ga 1.627 4.600 40.960", "N 0.001 1.716 42.898", "N -1.684 4.636 42.898", "N 3.184 1.825 43.147", "N 1.687 4.636 42.898", "Ga 1.555 0.885 43.658", "Ga 4.813 0.885 43.658", "In 0.001 3.663 43.668", "Ga 3.184 3.707 43.657", "N 1.486 0.848 45.602", "N 4.880 0.848 45.602", "N 0.000 3.665 45.810", "N 3.183 3.786 45.602", "Ga 0.000 1.803 46.356", "Ga -1.613 4.596 46.356", "In 3.183 1.828 46.325", "Ga 1.613 4.597 46.356", "H 0.006 0.586 26.226"]}, "notes_on_the_results": {"warnings": ["The clean cell has a built-in field, so its band edges are followed to the boundary, and in r²SCAN its offsets change by 0.05 eV for each Å by which that is placed differently.", "The cell's built-in field acts on any carriers that the dopant frees, so its values depend on the layers' thickness."]}, "run_times": ["r²SCAN relaxation in our DFT code, 33 runs (144 to 145 atoms): 91 to 693 s each on 16 vCPUs (AMD EPYC).", "search of the dopant's sites with the learned potential PET-MAD (144 atoms): 515 s on 16 vCPUs (AMD EPYC).", "r²SCAN single point in our DFT code, 18 runs (144 to 145 atoms): 47 to 634 s each on 16 vCPUs (AMD EPYC).", "r²SCAN single point in our DFT code, 7 runs (145 atoms): 261 to 469 s each on 32 vCPUs (AMD EPYC).", "r²SCAN single point in our DFT code, 5 runs (145 to 433 atoms): 497 to 822 s each on 60 vCPUs (AMD EPYC, Intel Xeon).", "HSE06 single point in our DFT code, 10 runs (144 to 145 atoms): 105 to 209 s each on 32 vCPUs (AMD EPYC).", "r²SCAN relaxation in our DFT code, 4 runs (432 to 433 atoms): 257 to 760 s each on 32 vCPUs (AMD EPYC).", "r²SCAN band edges of a bulk crystal in our DFT code, 4 runs (4 to 16 atoms): 6 to 20 s each on 16 vCPUs (AMD EPYC).", "HSE06 band edges of a bulk crystal in our DFT code, 2 runs (4 to 16 atoms): 10 to 43 s each on 16 vCPUs (AMD EPYC)."]}